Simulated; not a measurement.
{"formula": "Tl2TbBiSe4", "space_group": "P2/m", "property": "orbital make-up of the electronic states", "method": {"name": "r²SCAN+rVV10, with Löwdin's projections of the states", "program": "our DFT code", "known_error": "In our tests on 61 crystals, our DFT code and VASP agreed within 0.05 eV on a centre and 1 point on a share nine times in ten, but another choice of orbitals often changes a share by 10 to 60% of itself, and typically moves a centre by 0.1 eV, or by 0.3 for an early metal's d and 0.7 for a metal's p."}, "notes": ["Our DFT code projects the states on free atoms' orbitals, made orthogonal by Löwdin's method, and our own script averages over energy, so counts and shares are approximate.", "A shell's centre is the mean energy of the middle 80% of its filled states, over all its element's atoms, and its marks are the means around their 10% and 90% points. Its count includes its share of the bonds, so a formally empty shell has one too.", "Energies are from the valence-band top, and states are counted down to −17 eV. A shell may have gaps between its marks, so its centre is a mean and needn't be a level. Weight in a distant band can pull a mark far out, and the centre too.", "The shares of the highest filled and the lowest empty state are means over any states that are degenerate with them. Those within 0.3 eV can differ, since a flatter band nearby can outweigh that state.", "The rest of the states lies in shells that aren't named, such as most elements' outer s, or in no orbital, as between the atoms. Most metals' empty p shells aren't projected on, so their neighbours' counts and shares take in part of that weight.", "The d shell of Tb is wide enough to take in part of the neighbours' states, so its weight in the filled states can be too high.", "These states are calculated without spin–orbit coupling, which would split Bi 6p, Se 4p and Tl 6p, and could mix or swap the make-up of the band edges.", "The remaining notes are on the crystal's structure and ground state.", "Tb is calculated as trivalent, with its 4f electrons held in the core, so their moment and levels are left out. Its PAW file is pslibrary's, regenerated with an added f projector that was set by agreement with VASP.", "The ground state leaves out spin–orbit coupling, which may narrow or close its gap.", "Without spin–orbit coupling, the gap in r²SCAN+rVV10 of a compound of Pb, Bi or Po can be far wider than the real one, as it is in PbTe and Bi₂Te₃."], "caution": "The crystal's structure or ground state is in some doubt; see the notes after the results.", "structure": {"cell": {"a": 7.298, "b": 4.191, "c": 7.995, "beta": 107.59}, "sites": [["Tl", "1a", 0, 0, 0], ["Tl", "1e", 0.5, 0.5, 0], ["Tb", "1f", 0, 0.5, 0.5], ["Bi", "1g", 0.5, 0, 0.5], ["Se", "2m", 0.2306, 0, 0.7094], ["Se", "2n", 0.2555, 0.5, 0.2861]], "relaxed_in": "r²SCAN+rVV10", "starting_structure": "a calculated one from the Alexandria database"}, "values": {"filled_shells": {"Tl 6s": {"electrons_per_atom": 1.9, "centre_eV": -4.87, "lower_mark_eV": -6.2, "upper_mark_eV": -1.2}, "Tl 6p": {"electrons_per_atom": 1.0, "centre_eV": null, "lower_mark_eV": null, "upper_mark_eV": -1.7}, "Tb 5d": {"electrons_per_atom": 1.8, "centre_eV": null, "lower_mark_eV": null, "upper_mark_eV": -1.3}, "Bi 6s": {"electrons_per_atom": 2.0, "centre_eV": -10.63, "lower_mark_eV": -13.9, "upper_mark_eV": -3.9}, "Bi 6p": {"electrons_per_atom": 2.2, "centre_eV": null, "lower_mark_eV": null, "upper_mark_eV": -2.5}, "Se 4p": {"electrons_per_atom": 4.6, "centre_eV": -2.54, "lower_mark_eV": -4.8, "upper_mark_eV": -1.2}}, "shares_within_0.3_eV_of_the_valence_band_top_percent": {"Se 4p": 71, "Tl 6s": 21, "Tb 5d": 2, "Bi 6p": 2, "Tl 6p": 1, "the rest": 3}, "shares_within_0.3_eV_of_the_conduction_band_bottom_percent": {"Tl 6p": 48, "Bi 6p": 26, "Se 4p": 8, "Tb 5d": 1, "Tl 6s": 1, "the rest": 16}, "shares_of_the_highest_filled_state_percent": {"Se 4p": 75, "Tl 6s": 21, "Bi 6p": 2, "the rest": 2}, "shares_of_the_lowest_empty_state_percent": {"Tl 6p": 52, "Bi 6p": 25, "Se 4p": 6, "the rest": 17}}, "ground_state": {"method": "r²SCAN+rVV10", "program": "our DFT code", "energy_above_hull_meV_per_atom": 3, "magnetic_order_without_4f_moments": "none"}, "notes_on_the_results": {"notes": ["Part of Tl 6p lies far down, among the s bands, which pull its lower mark down to −13.0 eV, and can pull its centre too, which comes out at −4.82 eV, so neither is given as a value.", "Part of Tb 5d lies far down, among the s bands, which pull its lower mark down to −12.0 eV, and can pull its centre too, which comes out at −3.59 eV, so neither is given as a value.", "Part of Bi 6p lies far down, among the s bands, which pull its lower mark down to −11.0 eV, and can pull its centre too, which comes out at −4.31 eV, so neither is given as a value.", "The remaining notes are on the crystal's structure and ground state.", "A further run in VASP shows that spin–orbit coupling may open, close or invert a gap in the ground state."]}, "run_times": {"this_property": ["Our DFT code, r²SCAN+rVV10 single point with density of states (8 atoms, 96 k-points, 832-point k-mesh for the density of states): 17 s on 16 vCPUs (AMD EPYC)."]}}